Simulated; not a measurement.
{"formula": "Rb2MnCl4", "space_group": "I4/mmm", "property": "band gap and magnetic moments under pressure", "method": {"name": "r²SCAN+U+rVV10 (U = 1.7 eV on Mn), from cells of slightly less and more volume with the shape and atoms relaxed, at 0 K", "program": "dft", "known_error": "In our tests of r²SCAN on nine mostly stiff crystals without moments, the gap's dE/d ln V was on average 1.0 eV from the measured one and its dE/dP 7 meV per GPa, though a soft crystal's error per GPa can be many times that, and those tests say nothing of a magnet's slopes."}, "notes": ["The remaining notes are on the crystal's structure and ground state.", "In our tests on five chlorides and bromides, the gap in r²SCAN with a U was up to 1.5 eV too narrow.", "r²SCAN+U+rVV10 can choose the wrong magnetic order, or give one to a crystal that really has none."], "caution": "Some of these results are doubtful; see the notes after them.", "values": {"gap_slope_with_pressure_meV_per_GPa": null, "gap_slope_with_log_volume_eV": null, "least_direct_gap_slope_with_log_volume_eV": 1.19, "log_moment_slope_with_log_volume": 0.08, "hydrostatic_bulk_modulus_GPa": 25.3}, "structure": {"cell": {"a": 5.015, "c": 16.096}, "sites": [["Rb", "4e", 0, 0, 0.3582], ["Mn", "2a", 0, 0, 0], ["Cl", "4c", 0, 0.5, 0], ["Cl", "4e", 0, 0, 0.1576]], "relaxed_in": "r²SCAN+U+rVV10 (U = 1.7 eV on Mn)", "starting_structure": "a measured one from the Crystallography Open Database"}, "ground_state": {"method": "r²SCAN+U+rVV10", "program": "dft", "energy_above_hull_meV_per_atom": 0, "band_gap_eV": 4.65, "magnetic_order": "antiferromagnetic"}, "notes_on_the_results": {"notes": ["With 2% less and more volume (steps of 0.02 in ln V), and the shape and atoms relaxed, in the same magnetic order, the pressure changes by +0.54 and −0.47 GPa, which is a bulk modulus of 25.3 GPa. Each 1% of volume changes a by 0.35% and c by 0.30%.", "The r²SCAN+U+rVV10 gap changes by −15 meV when squeezed and by −51 meV when stretched. Those make no single slope. The squeezed side alone gives a dE/d ln V of 0.74 eV and the stretched side −2.54, and neither counts as a result.", "The least direct gap changes by −27 meV when squeezed and by +21 meV when stretched, so its dE/d ln V is 1.19 eV and its dE/dP is −47.1 meV per GPa.", "The integral of the spin density's size, which is 0.70 μB per atom, changes by −0.17% when squeezed and by +0.16% when stretched, so d ln m/d ln V is 0.08.", "The remaining notes are on the crystal's structure and ground state.", "Only estimates put some other structures of this formula higher, so one may still be lower. They rest on stored DFT results in the DFT code's r²SCAN+U, shifted by a fit to the scale of the DFT code's r²SCAN+U+rVV10. Only the shift depends on structures that a learned potential relaxed."]}, "run_times": {"this_property": ["r²SCAN+U+rVV10 relaxation in a fixed cell, 8 runs (14 atoms, 120 k-points, spin-polarised): from 14 s (2 steps) to 20 s (4 steps) on 16 vCPUs (AMD EPYC), summing to 2.4 min.", "r²SCAN+U+rVV10 single point with band energies, 3 runs (14 atoms, 120 k-points, bands at 31 k-points, spin-polarised): 14 to 16 s each on 16 vCPUs (AMD EPYC), summing to 45 s.", "Together these used 50 vCPU-minutes."]}}